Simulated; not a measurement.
{"material": "amorphous SiO₂/largely crystalline HfO₂ with an oxide layer of 75% Ba and 25% Dy", "family": "dipole layers between amorphous silica and largely crystalline hafnia", "design": {"dopant": "Ba", "codopant": "Dy", "share": 25}, "added_cations_1e14_per_cm2": {"Ba": 5.44, "Dy": 1.81}, "method": "Learned potentials made this structure. NEP89 quenched the two films, and PET-MAD relaxed them, and then, with every mass set to 25 u, melted the middle of the stack at 5000 K, held it at 3200 K for 4.5 ps, cooled it to 1400 K in 9 ps and then to 100 K, and relaxed it. r²SCAN in our DFT code at 500 eV (PAW, Γ point, dipole correction) then relaxed it for up to 12 steps, towards 0.12 eV/Å. Atoms tagged 0 stayed where the potentials put them, and those tagged 2 moved as one body. The undoped stacks' and crystalline oxides' values were calculated beforehand in our DFT code, with the same PAW files. A threshold shift is the vacuum step of a blank, which is the same stack with a layer of HfO₂, less this stack's. The learned potential is poor for open 4f shells, so it melted Y in place of Dy, and only the DFT relaxation tells the two apart. There Dy is trivalent, with its 4f electrons held in the core, so their levels are left out of the gap.", "check_against_measurements": "This method missed its check: for six elements, differences between mean shifts were 0.32 V off, where 0.25 was allowed and predicting no change gives 0.44. That supports a large change's direction, and not its size. The other quantities are unchecked. No measured shift was compared for Ba. Measured with Dy alone, in other stacks: about −0.25 V from a 1 nm cap, of which an unknown share reached the interface (Van Elshocht et al., Journal of Vacuum Science and Technology B 27, 209, 2009).", "limits": "There is no silicon channel, gate metal or fixed charge, and the layer was put at the interface by hand. The potentials have no explicit long-range electrostatics. PET-MAD's energies favour large dipoles more than r²SCAN's do, so it probably exaggerates differences between layers. The slab's free faces can set its gap. The melt's height is fixed by an assumed volume for each oxide, which the added thickness mostly repeats.", "note": "This is one small glass. Its step scatters from glass to glass by 0.6 to 1.2 V, depending on the layer, so only the mean of many is a prediction. A state's shares are as our DFT code divides it among the atoms, and another division would give other shares.", "caution": "Some of these results are doubtful; see the notes after them.", "zero_of_the_shifts": "The blank only adds HfO₂ to HfO₂, which should shift nothing, yet its vacuum step lies 0.26 ± 0.05 V from that of the stack with no layer, for an unknown cause. So the zero of these shifts is unsure by about that much, and those from the blank were mostly more negative than the measured ones.", "threshold_shift_of_all_cells_V": {"mean": -1.202, "standard_error": 0.08, "cells": 128, "mean_from_the_stack_with_no_layer": -0.937}, "r2SCAN": {"vacuum_step_hafnia_less_silica_eV": -0.734, "slab_gap_eV": 4.23, "highest_filled_state_shares": {"Si": 0.0, "O": 0.94, "Hf": 0.04, "Dy": 0.01, "Ba": 0.01}, "lowest_empty_state_shares": {"Si": 0.0, "O": 0.42, "Hf": 0.53, "Dy": 0.05, "Ba": 0.0}, "threshold_shift_V": -1.359, "largest_force_left_eV_per_angstrom": 0.119, "dopants": {"Ba": {"effective_coordination_number": 5.48, "oxygen_bond_angstrom": 2.714, "share_of_its_oxygens_on_Si": 0.56, "share_of_its_oxygens_on_Hf": 0.48}, "Dy": {"effective_coordination_number": 5.22, "oxygen_bond_angstrom": 2.317, "share_of_its_oxygens_on_Si": 0.09, "share_of_its_oxygens_on_Hf": 1.0}}, "Si_O_Si_bridges": 43, "oxygens_on_one_Si": 10, "O_O_bonds": 0}, "structure_from_the_learned_potentials": {"cell_angstrom": [10.5, 10.5, 30.0], "elements": "Si O Si Si Si O O O O Si O O Si O O O O O Si O O Si O O Si Si O Si O Si O O O O Si O O Si O Si O O O Si Si O Si Si Si O Si O O O Si O O O O O O O O Si O O O O O Si O O O Hf Hf Hf Hf Hf Hf O Hf O Hf O O O O O Hf Hf O O O O Hf O O O Hf O O O O O Hf O O O O Hf Hf Hf Hf O O O O O O O O Hf O Hf O O O Hf O O O O Hf O O O O Hf O Hf O O Hf O Dy O O Ba O Ba Ba O O O Ba O O Dy Ba Ba O", "tags": "11110110001110111110001100100110001001000111100100111100011001000011011112122121111121212221122221111212121121221211221111211221112211222222122211111111111111111", "positions_angstrom": [[9.227, 8.327, 11.924], [7.684, 7.803, 12.27], [6.276, 8.291, 11.595], [2.596, 7.802, 9.599], [8.864, 7.868, 6.543], [10.326, 2.167, 11.975], [1.93, 7.26, 11.004], [5.533, 2.681, 6.88], [7.373, 4.471, 6.24], [2.384, 2.802, 9.096], [3.638, 10.341, 13.338], [9.214, 4.018, 10.551], [4.868, 5.575, 11.782], [10.433, 10.126, 8.771], [5.543, 1.581, 13.332], [8.823, 1.136, 10.054], [9.302, 8.043, 10.323], [3.043, 1.531, 9.826], [7.979, 7.539, 9.556], [9.747, 3.645, 5.592], [7.304, 3.575, 8.685], [9.928, 2.061, 5.972], [5.75, 5.19, 13.016], [9.602, 9.964, 12.03], [4.35, 5.27, 9.0], [6.373, 3.944, 7.391], [3.268, 9.316, 9.695], [0.784, 9.171, 7.759], [3.167, 4.187, 8.881], [8.448, 7.339, 16.102], [0.746, 4.832, 12.003], [6.188, 0.344, 5.862], [8.029, 0.079, 7.707], [1.421, 7.861, 8.445], [0.165, 3.559, 11.15], [2.064, 2.247, 7.633], [4.922, 0.519, 8.214], [7.079, 1.659, 13.984], [10.311, 8.581, 6.622], [8.949, 4.845, 6.373], [3.718, 6.763, 9.08], [7.451, 6.811, 14.988], [5.982, 9.515, 12.599], [8.472, 4.576, 9.225], [4.049, 0.273, 9.592], [1.906, 10.106, 7.076], [2.13, 1.106, 6.499], [9.163, 1.013, 11.648], [5.07, 1.144, 6.714], [5.334, 5.141, 7.732], [4.934, 0.291, 12.533], [2.114, 6.674, 13.648], [4.961, 0.443, 10.908], [7.8, 5.947, 9.788], [7.746, 10.481, 6.101], [3.649, 1.097, 5.916], [9.071, 6.394, 5.868], [5.27, 5.003, 10.311], [7.593, 3.052, 14.538], [9.815, 1.931, 7.601], [0.899, 1.515, 5.501], [6.958, 0.524, 15.164], [9.45, 4.824, 7.93], [9.256, 0.728, 8.54], [8.181, 7.773, 8.028], [7.981, 8.925, 5.662], [3.288, 5.208, 11.848], [7.94, 1.297, 12.622], [8.751, 1.072, 5.384], [1.933, 6.05, 12.187], [6.666, 8.404, 10.026], [1.062, 3.184, 9.9], [1.755, 9.177, 20.8], [7.049, 9.096, 24.187], [3.356, 4.972, 20.6], [8.799, 6.512, 23.088], [5.297, 1.26, 23.085], [4.651, 4.808, 17.695], [5.297, 6.51, 23.089], [9.271, 0.905, 16.473], [6.791, 5.104, 20.361], [3.743, 1.504, 18.85], [7.781, 10.114, 16.793], [9.412, 6.171, 16.674], [1.796, 10.391, 24.556], [7.365, 3.272, 19.799], [0.052, 5.103, 22.608], [1.892, 6.372, 21.018], [0.048, 9.099, 24.188], [1.797, 6.51, 23.092], [0.044, 10.353, 22.603], [1.696, 1.215, 21.036], [1.874, 3.738, 20.192], [3.546, 10.348, 22.601], [0.048, 3.847, 24.189], [7.049, 2.373, 22.797], [1.795, 2.697, 24.613], [4.856, 3.932, 19.711], [2.245, 7.696, 19.59], [4.616, 6.53, 16.692], [8.74, 5.74, 20.536], [8.799, 7.948, 24.615], [9.491, 9.771, 18.54], [5.297, 10.389, 24.558], [7.384, 10.155, 20.47], [0.049, 7.629, 22.797], [7.593, 7.945, 17.429], [1.366, 0.313, 18.812], [8.796, 10.389, 24.562], [3.291, 0.12, 20.318], [8.799, 1.261, 23.087], [3.548, 9.096, 24.186], [0.048, 10.341, 20.406], [1.798, 7.95, 24.616], [5.367, 0.831, 20.829], [9.167, 8.81, 15.812], [7.05, 10.346, 22.602], [3.547, 7.623, 22.8], [5.204, 6.147, 21.076], [6.649, 8.503, 19.733], [3.872, 8.955, 19.159], [5.771, 2.143, 19.126], [0.047, 2.381, 22.794], [1.844, 2.491, 18.324], [10.436, 3.042, 18.637], [7.049, 7.623, 22.798], [8.795, 5.139, 24.559], [0.432, 10.367, 17.028], [9.022, 8.97, 20.858], [5.601, 9.305, 16.787], [5.298, 2.697, 24.612], [3.544, 5.096, 22.606], [5.49, 7.886, 18.16], [2.855, 3.978, 17.365], [7.045, 5.097, 22.604], [3.547, 2.374, 22.798], [5.296, 5.138, 24.562], [3.546, 3.845, 24.189], [8.799, 2.698, 24.615], [1.795, 1.262, 23.084], [3.524, 6.186, 18.952], [5.298, 7.948, 24.612], [7.048, 3.845, 24.187], [1.798, 5.14, 24.568], [9.024, 7.554, 19.128], [1.64, 9.162, 16.028], [7.025, 0.604, 18.587], [4.07, 0.783, 15.93], [10.156, 7.471, 12.841], [1.347, 9.281, 13.523], [1.461, 6.448, 16.224], [1.565, 1.523, 16.584], [8.982, 1.156, 20.93], [5.028, 7.264, 11.723], [5.097, 7.569, 14.512], [0.661, 7.504, 18.539], [6.377, 5.867, 18.553], [10.175, 3.702, 20.63], [8.245, 5.186, 13.209], [8.462, 3.394, 16.956], [5.692, 3.074, 17.316]]}, "structure_after_r2SCAN": {"cell_angstrom": [10.5, 10.5, 30.0], "elements": "Si O Si Si Si O O O O Si O O Si O O O O O Si O O Si O O Si Si O Si O Si O O O O Si O O Si O Si O O O Si Si O Si Si Si O Si O O O Si O O O O O O O O Si O O O O O Si O O O Hf Hf Hf Hf Hf Hf O Hf O Hf O O O O O Hf Hf O O O O Hf O O O Hf O O O O O Hf O O O O Hf Hf Hf Hf O O O O O O O O Hf O Hf O O O Hf O O O O Hf O O O O Hf O Hf O O Hf O Dy O O Ba O Ba Ba O O O Ba O O Dy Ba Ba O", "tags": "11110110001110111110001100100110001001000111100100111100011001000011011112122121111121212221122221111212121121221211221111211221112211222222122211111111111111111", "positions_angstrom": [[9.296, 8.302, 11.905], [7.746, 7.799, 12.271], [6.328, 8.276, 11.611], [2.603, 7.807, 9.597], [8.864, 7.868, 6.543], [10.366, 2.16, 11.962], [1.957, 7.266, 11.008], [5.533, 2.681, 6.88], [7.373, 4.471, 6.24], [2.384, 2.802, 9.096], [3.691, 10.354, 13.36], [9.231, 4.013, 10.546], [4.896, 5.564, 11.791], [10.433, 10.126, 8.771], [5.65, 1.544, 13.366], [8.84, 1.128, 10.062], [9.338, 8.017, 10.304], [3.051, 1.535, 9.831], [7.999, 7.529, 9.558], [9.747, 3.645, 5.592], [7.304, 3.575, 8.685], [9.928, 2.061, 5.972], [5.783, 5.151, 13.015], [9.702, 9.934, 11.992], [4.35, 5.27, 9.0], [6.373, 3.944, 7.391], [3.275, 9.325, 9.694], [0.784, 9.171, 7.759], [3.167, 4.187, 8.881], [8.616, 7.268, 16.099], [0.784, 4.82, 11.99], [6.188, 0.344, 5.862], [8.029, 0.079, 7.707], [1.421, 7.861, 8.445], [0.185, 3.556, 11.142], [2.064, 2.247, 7.633], [4.922, 0.519, 8.214], [7.187, 1.602, 14.017], [10.311, 8.581, 6.622], [8.949, 4.845, 6.373], [3.718, 6.763, 9.08], [7.604, 6.762, 14.985], [6.026, 9.506, 12.598], [8.477, 4.571, 9.228], [4.064, 0.279, 9.608], [1.906, 10.106, 7.076], [2.13, 1.106, 6.499], [9.23, 0.98, 11.648], [5.07, 1.144, 6.714], [5.334, 5.141, 7.732], [4.99, 0.286, 12.553], [2.16, 6.656, 13.658], [4.976, 0.456, 10.925], [7.806, 5.939, 9.79], [7.746, 10.481, 6.101], [3.649, 1.097, 5.916], [9.071, 6.394, 5.868], [5.273, 5.003, 10.307], [7.707, 3.002, 14.551], [9.815, 1.931, 7.601], [0.899, 1.515, 5.501], [7.09, 0.466, 15.197], [9.45, 4.824, 7.93], [9.256, 0.728, 8.54], [8.181, 7.773, 8.028], [7.981, 8.925, 5.662], [3.312, 5.216, 11.847], [8.026, 1.22, 12.649], [8.751, 1.072, 5.384], [1.957, 6.053, 12.191], [6.7, 8.401, 10.039], [1.052, 3.18, 9.874], [1.945, 9.02, 20.83], [7.239, 8.906, 24.238], [3.536, 4.807, 20.653], [8.989, 6.322, 23.139], [5.487, 1.07, 23.136], [4.842, 4.682, 17.745], [5.487, 6.32, 23.14], [9.417, 0.822, 16.53], [6.981, 4.961, 20.409], [3.92, 1.364, 18.915], [7.935, 10.029, 16.822], [9.583, 6.097, 16.659], [1.986, 10.201, 24.607], [7.558, 3.125, 19.86], [0.242, 4.914, 22.66], [2.099, 6.214, 21.073], [0.238, 8.909, 24.239], [1.987, 6.32, 23.143], [0.234, 10.163, 22.654], [1.892, 1.046, 21.083], [2.041, 3.577, 20.261], [3.736, 10.158, 22.652], [0.238, 3.657, 24.24], [7.239, 2.183, 22.848], [1.985, 2.507, 24.664], [5.048, 3.791, 19.753], [2.428, 7.53, 19.643], [4.798, 6.41, 16.73], [8.924, 5.597, 20.58], [8.989, 7.758, 24.666], [9.662, 9.627, 18.568], [5.487, 10.199, 24.609], [7.583, 10.009, 20.51], [0.239, 7.439, 22.848], [7.757, 7.847, 17.426], [1.527, 0.2, 18.857], [8.986, 10.2, 24.613], [3.488, -0.043, 20.368], [8.989, 1.071, 23.138], [3.738, 8.906, 24.237], [0.243, 10.172, 20.455], [1.988, 7.76, 24.667], [5.563, 0.672, 20.876], [9.328, 8.739, 15.81], [7.24, 10.156, 22.653], [3.737, 7.433, 22.851], [5.382, 5.987, 21.12], [6.861, 8.371, 19.748], [4.051, 8.795, 19.211], [5.954, 2.002, 19.182], [0.237, 2.191, 22.846], [2.025, 2.37, 18.4], [10.614, 2.96, 18.659], [7.239, 7.433, 22.849], [8.985, 4.949, 24.61], [0.591, 10.278, 17.078], [9.211, 8.81, 20.877], [5.738, 9.202, 16.83], [5.488, 2.507, 24.663], [3.734, 4.906, 22.657], [5.665, 7.77, 18.194], [3.055, 3.837, 17.425], [7.235, 4.907, 22.655], [3.737, 2.184, 22.849], [5.486, 4.948, 24.613], [3.736, 3.655, 24.24], [8.989, 2.508, 24.666], [1.985, 1.072, 23.135], [3.707, 6.026, 18.998], [5.488, 7.758, 24.663], [7.238, 3.655, 24.238], [1.988, 4.95, 24.619], [9.18, 7.412, 19.138], [1.798, 9.068, 16.076], [7.203, 0.476, 18.628], [4.224, 0.76, 15.974], [10.224, 7.42, 12.796], [1.413, 9.224, 13.586], [1.648, 6.335, 16.275], [1.72, 1.438, 16.639], [9.185, 1.001, 20.97], [5.086, 7.248, 11.75], [5.238, 7.534, 14.571], [0.837, 7.334, 18.605], [6.578, 5.734, 18.597], [10.317, 3.506, 20.685], [8.296, 5.14, 13.203], [8.621, 3.307, 16.999], [5.873, 2.927, 17.371]]}, "notes_on_the_results": {"known_limit": "Where our DFT code holds a lanthanide's 4f shell in the core, it uses pslibrary's PAW files with an added f projector. That projector was set by agreement with VASP, so a repeat in VASP isn't wholly independent. "}, "run_times": ["melt and quench of 2 cells with the learned potential PET-MAD, 64 runs (161 atoms): 2,192 to 5,043 s each on 4 vCPUs (AMD EPYC, Intel Xeon).", "r²SCAN relaxation in our DFT code, 128 runs (161 atoms): 113 to 1,314 s each on 16 vCPUs (AMD EPYC, Intel Xeon).", "HSE06 single point in our DFT code, 4 runs (161 atoms): 537 to 1,134 s each on 16 vCPUs (AMD EPYC, Intel Xeon)."]}